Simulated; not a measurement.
{"formula": "Ni14PtSn", "space_group": "Amm2", "property": "electric field gradients and quadrupole couplings", "method": {"name": "r²SCAN", "program": "our DFT code", "known_error": "These runs use our DFT code's usual PAW data, as the ground state did."}, "notes": ["The gradients are for atoms at rest. Vzz is the tensor's principal value of largest size. A coupling is the size of eQVzz/h, for the isotope's tabulated quadrupole moment Q (Stone, IAEA, INDC(NDS)-0833, 2021). A site's number counts its element's sites in the structure's order.", "Spin–orbit coupling is left out, which can move the gradients at and beside Pt and Sn. In our tests it moved some heavy elements' by next to nothing, and Bi's in Bi₂Se₃ by over half.", "We haven't compared a gradient at Pt with measurement, so the known error doesn't cover it.", "The gradients are those of the magnetic state, whose order, uneven filling of the orbitals or slight distortion can give a site a gradient or an asymmetry that the structure's symmetry forbids. Where it makes a site's atoms differ, the largest is given. An NQR line leaves out the hyperfine field of that order, which would split it.", "The remaining notes are on the crystal's structure and ground state.", "r²SCAN can give a metal moments that are too large, or that the real one lacks, and can choose the wrong order."], "caution": "Some of these results are doubtful; see the notes after them.", "values": {"sites": {"Ni1": {"Vzz_1e21_V_per_m2": 2.59, "asymmetry": 0.11, "isotope": "61Ni", "quadrupole_coupling_size_MHz": 10.2, "highest_NQR_line_MHz": 5.09}, "Ni2": {"Vzz_1e21_V_per_m2": -0.75, "asymmetry": 0.13, "isotope": "61Ni", "quadrupole_coupling_size_MHz": 2.93, "highest_NQR_line_MHz": 1.47}, "Ni3": {"Vzz_1e21_V_per_m2": 1.94, "asymmetry": 0.72, "isotope": "61Ni", "quadrupole_coupling_size_MHz": 7.61, "highest_NQR_line_MHz": 4.12}, "Ni4": {"Vzz_1e21_V_per_m2": -1.06, "asymmetry": 0.67, "isotope": "61Ni", "quadrupole_coupling_size_MHz": 4.16, "highest_NQR_line_MHz": 2.23}, "Ni5": {"Vzz_1e21_V_per_m2": 0.33, "asymmetry": 0.75, "isotope": "61Ni", "quadrupole_coupling_size_MHz": 1.29, "highest_NQR_line_MHz": 0.704}, "Ni6": {"Vzz_1e21_V_per_m2": -1.64, "asymmetry": 0.17, "isotope": "61Ni", "quadrupole_coupling_size_MHz": 6.42, "highest_NQR_line_MHz": 3.23}, "Ni7": {"Vzz_1e21_V_per_m2": -1.53, "asymmetry": 0.93, "isotope": "61Ni", "quadrupole_coupling_size_MHz": 5.99, "highest_NQR_line_MHz": 3.4}, "Pt": {"Vzz_1e21_V_per_m2": -8.56, "asymmetry": 0.52, "Vzz_axis": "along c"}, "Sn": {"Vzz_1e21_V_per_m2": 5.2, "asymmetry": 0.77}}}, "structure": {"cell": {"a": 8.243, "b": 5.119, "c": 8.749}, "sites": [["Ni", "2a", 0, 0, 0], ["Ni", "2a", 0, 0, 0.5017], ["Ni", "4c", 0.239, 0, 0.1654], ["Ni", "4c", 0.2428, 0, 0.6655], ["Ni", "4d", 0, 0.2516, 0.2493], ["Ni", "4e", 0.5, 0.2507, 0.5863], ["Ni", "8f", 0.2359, 0.2496, 0.9201], ["Pt", "2b", 0.5, 0, 0.836], ["Sn", "2b", 0.5, 0, 0.3365]], "relaxed_in": "r²SCAN", "starting_structure": "a calculated one from the Alexandria database"}, "ground_state": {"method": "r²SCAN", "program": "our DFT code", "energy_above_hull_meV_per_atom": 94, "magnetic_order": "ferromagnetic"}, "notes_on_the_results": {"notes": ["By Löwdin's projections in our DFT code, Pt's d orbitals hold 9.08 electrons, and dxy + dx²−y² − (dxz + dyz)/2 − dz² is 0.00, with z along the axis of Vzz. These counts move charge from anions to cations, so they compare only between sites with like neighbours, and to about 0.03 electron. A positive imbalance makes Vzz more positive, but uneven p orbitals, which aren't counted, often outweigh it.", "The gradient at Pt is what is left of large parts that cancel.", "The gradient at Ni1, Ni2, Ni3, Ni4, Ni5, Ni6 and Ni7 is less sure than the known error says. In our repeats of gradients over 0.3 × 10²¹ V/m² that passed our other checks, our DFT code's and VASP's sizes differed by over a quarter at 17 of 48 sites of Ni, against 4% of the sites of most other elements.", "At Ni1, Ni2, Ni3, Ni4, Ni5, Ni6, Ni7 and Sn, a coarser mesh of k-points may change the gradient by up to a quarter, or by 0.04 × 10²¹ V/m² where it is small.", "Where the asymmetry is near 1, Vzz's sign and axis say little."]}, "run_times": {"this_property": ["Our DFT code, r²SCAN single point with electric field gradients (16 atoms, 1,024 k-points, spin-polarised): 12 min on 16 vCPUs (Intel Xeon).", "Our DFT code, r²SCAN single point with electric field gradients on a coarser k-mesh as a check (16 atoms, 500 k-points, spin-polarised): 2.4 min on 16 vCPUs (Intel Xeon).", "Our DFT code, r²SCAN single point (16 atoms, 1,200 k-points, spin-polarised): 12 min on 16 vCPUs (Intel Xeon).", "Together these used 7.1 vCPU-hours."]}}